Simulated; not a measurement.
{"formula": "UO3", "space_group": "Pm-3m", "property": "point defect", "of": {"defect": "Ce on U's site"}, "method": {"name": "HSE06 supercell at one k-point, with the atoms held where r²SCAN left them after a search in PBEsol, and corrected for its size", "program": "VASP 6.6.1, with our DFT code for the band gap and the permittivities, and pydefect 0.10.1 for the correction", "known_error": "Levels of a 4f shell weren't checked against measurement, but in r²SCAN Eu's lay 1.1 and 2.9 eV nearer the valence band, in two crystals, than an empirical model of spectra puts them."}, "notes": ["Only the nearest neighbours are listed, so longer bonds may be left out.", "The remaining notes are on the crystal's structure and ground state.", "A real form can lie above another if it is made at high pressure or temperature. DFT can also misrank two forms, as r²SCAN puts rutile above anatase, and hcp Co above bcc.", "Where empty 5f levels set the gap, that in r²SCAN can be far narrower than a hybrid functional's, and we haven't tested it against measurement.", "With spin–orbit coupling a gap in r²SCAN is usually too narrow, so it needn't be nearer the real one than the gap without."], "caution": "Some of these results are doubtful; see the notes after them.", "values": {"host_band_gap_eV": 3.24, "stable_charges": null, "transition_levels": [{"charges": "+1/-2", "above_valence_band_eV": null, "below_conduction_band_eV": null}]}, "structure": {"cell": {"a": 4.14}, "sites": [["U", "1a", 0, 0, 0], ["O", "3d", 0.5, 0, 0]], "relaxed_in": "r²SCAN", "starting_structure": "a measured one from the Crystallography Open Database"}, "ground_state": {"method": "r²SCAN", "program": "our DFT code", "energy_above_hull_meV_per_atom": 19, "magnetic_order": "none"}, "notes_on_the_results": {"notes": ["The perfect crystal gains by a distortion that a defect or a carrier set off in another calculation, so it is probably unstable at 0 K, and these numbers are for the undistorted form.", "Charges from +2 to −2 were calculated, in a supercell of 48 atoms whose images lie 10.1 Å apart. There, at one mean-value k-point, away from Γ, VASP relaxed 15 defect structures with PBEsol, and then, with r²SCAN, the best at each charge that the defect held. A relaxation stops, often at its first step in the second functional, once it is predicted to gain under 4 meV more in the first or 8 meV in the second, and that gain is counted. One that runs out of steps may have up to 50 meV left. The size correction (after Kumagai and Oba) uses a static permittivity of 23.", "VASP then ran HSE06 on four of the defect's structures and on the perfect cell, with the atoms held. Those are the states that were stable in r²SCAN or might become so, with any other spin that lay lowest in PBEsol but that neither of the two could hold, and the hybrid hasn't tested any other charge. The valence-band top is the perfect cell's highest level, moved by r²SCAN's step from its k-point to the true top, and the gap of 3.2 eV is HSE06's by our DFT code. These values leave out spin–orbit coupling, which narrows the ground state's gap by 0.84 eV.", "The study in r²SCAN has these doubts. The closed shell at a charge of 0 came out unstable beside a stable open one, from whose structure it wasn't started. So a lower form or spin of it may have been missed, and its energy and levels aren't settled. The hybrid ran only on its structures, so a level beside a charge of 0 isn't settled here either.", "As the Fermi level rises through the gap, the defect's charge seems to go from +1 to −2. (+1/−2) isn't settled, and came out 1.21 eV above the valence-band top and 2.03 eV below the conduction-band bottom. It takes more than one electron at once (negative U), and there the charge 0 lies 0.09 eV higher and −1 lies 0.81 eV higher.", "Counting from the valence-band top, the study from r²SCAN's energies, in the same gap, has (+1/−2) at 0.90 eV. Not all of that study's levels are settled.", "At a charge of −2, it has 6 O at 2.22 Å, where U had 6 O at 2.07 Å. At a charge of +1, with one unpaired electron and 91% of the atoms' spin on two O, it has 6 O at 2.03 to 2.44 Å, where U had 6 O at 2.07 Å, and lies 0.4 Å off the site, and 2 O atoms have moved 0.8 to 1.0 Å off their sites, and two O have formed a bond of 1.30 Å.", "At a charge of +1, HSE06 leaves a force of 0.9 eV/Å, net of any in the perfect cell, on an atom, so that state might gain up to some tenths of an eV by relaxing.", "Where Ce has a partly filled d or f shell, its levels are less sure, since its structures and spins come from semilocal functionals, and a hybrid too can misplace such a shell. Spin–orbit coupling is left out, though it is strong in the f shell of Ce. Much of the conduction-band bottom lies on U, whose 5f levels r²SCAN misplaces, so the defect's levels are less sure than usual.", "HSE06 often makes so wide a gap too narrow, by a few tenths of an eV or, in the widest, by over 2 eV, so levels may lie further from one edge or both than is given, and one just inside the true gap may be missed.", "The remaining notes are on the crystal's structure and ground state.", "The crystal lies 19 meV per atom above another structure of this formula, one from our own calculations in space group I4/mmm."]}, "run_times": {"this_property": ["Our DFT code, r²SCAN single point (4 atoms, 128 k-points): 2 s on 4 vCPUs (AMD EPYC).", "Our DFT code, HSE06 single point (4 atoms, 128 k-points): 5 s on 16 vCPUs (Intel Xeon).", "Our DFT code, r²SCAN single point with band energies (4 atoms, 256 k-points, bands at 4 k-points): 6 s on 4 vCPUs (Intel Xeon).", "Our DFT code, r²SCAN DFPT Γ-point phonons, permittivity and Born charges with their ground state (4 atoms, 256 k-points, 256-point k-mesh for the field's response in a reduced basis, 800-point k-mesh for the sum of the electric susceptibility): 91 s on 4 vCPUs (Intel Xeon).", "pydefect, finite-size charge corrections, 22 runs: 2 to 3 s each on 4 vCPUs, summing to 47 s.", "Its runs, timed or not, include those on the perfect crystal, and the semilocal search for the defect's structures."]}}